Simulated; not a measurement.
{"formula": "NaNi4(CO3)3(OH)3·3H2O", "space_group": "P6_3", "property": "electric field gradients and quadrupole couplings", "method": {"name": "r²SCAN+U+rVV10 (U = 2.4 eV on Ni)", "program": "our DFT code", "known_error": "In our tests on 74 crystals, none a known magnet or with a U, 83 quadrupole couplings lay typically 10% from the measured ones, but small ones can be far off, and in four salts with nearly degenerate d orbitals Fe's Mössbauer splittings were mostly 1.6 to 3 times too large."}, "notes": ["The gradients are for atoms at rest. Vzz is the tensor's principal value of largest size. A coupling is the size of eQVzz/h, for the isotope's tabulated quadrupole moment Q (Stone, IAEA, INDC(NDS)-0833, 2021). A site's number counts its element's sites in the structure's order.", "The gradients are those of the magnetic state, whose order, uneven filling of the orbitals or slight distortion can give a site a gradient or an asymmetry that the structure's symmetry forbids. Where it makes a site's atoms differ, the largest is given. An NQR line leaves out the hyperfine field of that order, which would split it.", "Our tests had no ²H. Where water or a CH₃, NH₃ or NH₄ group turns, a measured coupling is an average, and can be far smaller.", "The remaining notes are on the crystal's structure and ground state.", "In our tests on oxides of divalent Mn or Ni, the gap in r²SCAN with a U was mostly too narrow, by up to 1.8 eV.", "r²SCAN+U+rVV10 can choose the wrong magnetic order, or give one to a crystal that really has none."], "caution": "Some of these results are doubtful; see the notes after them.", "structure": {"cell": {"a": 10.269, "c": 6.051}, "sites": [["Na", "2a", 0, 0, -0.0108], ["Ni", "2b", "1/3", "2/3", 0.2281], ["Ni", "6c", 0.0024, 0.4878, 0.1165], ["H", "6c", 0.0288, 0.2399, 0.2111], ["H", "6c", 0.0825, 0.8044, 0.2358], ["H", "6c", 0.1628, 0.4437, 0.4334], ["C", "6c", 0.2175, 0.7817, 0.8586], ["O", "6c", 0.0859, 0.4216, 0.8578], ["O", "6c", 0.0925, 0.1966, 0.2413], ["O", "6c", 0.139, 0.5187, 0.381], ["O", "6c", 0.1368, 0.7343, 0.6851], ["O", "6c", 0.1823, 0.7019, 0.0369]], "relaxed_in": "r²SCAN+U+rVV10 (U = 2.4 eV on Ni)", "starting_structure": "a calculated one from the Materials Project"}, "values": {"sites": {"Na": {"Vzz_1e21_V_per_m2": -0.47, "asymmetry": 0.0, "Vzz_axis": "along c", "isotope": "23Na", "quadrupole_coupling_size_MHz": 1.19, "highest_NQR_line_MHz": 0.595}, "Ni1": {"Vzz_1e21_V_per_m2": 0.032, "asymmetry": 0.0, "isotope": "61Ni", "quadrupole_coupling_size_MHz": 0.124, "highest_NQR_line_MHz": 0.062}, "Ni2": {"Vzz_1e21_V_per_m2": -4.4, "asymmetry": 0.66, "isotope": "61Ni", "quadrupole_coupling_size_MHz": 17.2, "highest_NQR_line_MHz": 9.21}, "H1": {"Vzz_1e21_V_per_m2": 3.7, "asymmetry": 0.12, "isotope": "2H", "quadrupole_coupling_size_MHz": 0.255, "highest_NQR_line_MHz": 0.199}, "H2": {"Vzz_1e21_V_per_m2": 4.06, "asymmetry": 0.1, "isotope": "2H", "quadrupole_coupling_size_MHz": 0.281, "highest_NQR_line_MHz": 0.218}, "H3": {"Vzz_1e21_V_per_m2": 3.98, "asymmetry": 0.05, "isotope": "2H", "quadrupole_coupling_size_MHz": 0.275, "highest_NQR_line_MHz": 0.209}, "C": {"Vzz_1e21_V_per_m2": 2.79, "asymmetry": 0.18}, "O1": {"Vzz_1e21_V_per_m2": 12.2, "asymmetry": 0.59, "isotope": "17O", "quadrupole_coupling_size_MHz": 7.56, "highest_NQR_line_MHz": 2.14}, "O2": {"Vzz_1e21_V_per_m2": -14.1, "asymmetry": 0.89, "isotope": "17O", "quadrupole_coupling_size_MHz": 8.72, "highest_NQR_line_MHz": 2.35}, "O3": {"Vzz_1e21_V_per_m2": 9.89, "asymmetry": 0.49, "isotope": "17O", "quadrupole_coupling_size_MHz": 6.12, "highest_NQR_line_MHz": 1.76}, "O4": {"Vzz_1e21_V_per_m2": 11.6, "asymmetry": 0.88, "isotope": "17O", "quadrupole_coupling_size_MHz": 7.2, "highest_NQR_line_MHz": 1.94}, "O5": {"Vzz_1e21_V_per_m2": 12.7, "asymmetry": 0.76, "isotope": "17O", "quadrupole_coupling_size_MHz": 7.86, "highest_NQR_line_MHz": 2.16}}}, "ground_state": {"method": "r²SCAN+U+rVV10", "program": "our DFT code", "energy_above_hull_meV_per_atom": 6, "magnetic_order": "antiferromagnetic"}, "notes_on_the_results": {"notes": ["The gradient at Ni1 and Ni2 is less sure than the known error says. In our repeats of gradients over 0.3 × 10²¹ V/m² that passed our other checks, our DFT code's and VASP's sizes differed by over a quarter at 17 of 48 sites of Ni and 12 of 44 of Ir, against 4% of all others.", "Where the asymmetry is near 1, Vzz's sign and axis say little."]}, "run_times": {"this_property": ["Our DFT code, r²SCAN+U+rVV10 single point with electric field gradients (64 atoms, 96 k-points, spin-polarised): 3.4 min on 16 vCPUs (Intel Xeon)."]}}